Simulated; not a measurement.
{"formula": "TlMnO3", "space_group": "C2/c", "property": "altermagnetism and spin splitting", "method": {"name": "r²SCAN+U (U = 1.7 eV on Mn)", "program": "dft", "known_error": "Its classing of a given order agreed with a second analysis for all 137 antiferromagnets in our tests, so it is as sure as the calculated order and structure."}, "notes": ["In the calculated order, spins are opposed in all of the Mn–Mn pairs at 3.70 Å and in none at 3.98 Å. The real crystal's pattern can be another.", "The values leave out spin–orbit coupling.", "The remaining notes are on the crystal's structure and ground state.", "Another structure of this formula, one from the Materials Project in space group P6_3cm, lies 18 meV per atom below the crystal.", "In our tests on oxides, the gap in r²SCAN with a U missed measured ones by 0.5 eV on average, and was about as often too wide as too narrow.", "r²SCAN+U can choose the wrong magnetic order, or give one to a crystal that really has none.", "With a U, an order of the d orbitals can distort a crystal far more than it really does."], "caution": "The crystal's structure or ground state is in some doubt; see the notes after the results.", "structure": {"cell": {"a": 9.124, "b": 5.721, "c": 5.529, "beta": 125.82}, "sites": [["Tl", "4e", 0, 0.2331, 0.25], ["Mn", "4c", 0.25, 0.25, 0], ["O", "4e", 0, 0.8475, 0.25], ["O", "8f", 0.2078, 0.4142, 0.2586]], "relaxed_in": "r²SCAN+U (U = 1.7 eV on Mn)", "starting_structure": "a calculated one from the Open Quantum Materials Database"}, "values": {"is_altermagnet": false, "largest_spin_moment_within_a_sphere_μB": 3.35, "best_other_order_less_best_altermagnet_meV_per_magnetic_atom": -483}, "ground_state": {"method": "r²SCAN+U", "program": "dft", "energy_above_hull_meV_per_atom": 58, "magnetic_order": "antiferromagnetic"}, "notes_on_the_results": {"notes": ["It isn't an altermagnet, since a translation takes one spin's atoms to the other's, which makes the two spins' bands the same at every k-point. Of the orders that were searched, the best altermagnet lies 483 meV per Mn higher. That compares the best order of each sort on the structure and k-points of the search's rougher runs, and so leaves out what each gains by relaxing.", "The remaining notes are on the crystal's structure and ground state.", "The crystal's relaxation began in space group R-3c with 10 atoms in the primitive cell, and didn't keep that symmetry.", "Against the structure on which the magnetic orders were first compared, the lowest one's relaxation strains the crystal by up to 5.2% and shifts atoms by up to 0.20 Å."]}}